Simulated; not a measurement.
{"formula": "CsNa2Au3Sb2", "space_group": "R-3m", "property": "effective masses", "method": {"name": "r²SCAN+rVV10 without spin–orbit coupling or phonons, as the bare bands' conductivity masses, averaged over each edge's carriers at 300 K", "program": "The DFT code and BoltzTraP2 26.3.1"}, "notes": ["A carrier's mass is the harmonic mean over directions.", "The distance to the next band is the least at one k-point, among the states within 0.1 eV of the edge.", "Spin–orbit coupling on its heavy atoms can change the masses markedly.", "Spin–orbit coupling splits a degenerate valence top, and can make the holes' density-of-states mass lighter.", "Coordinates of k are in the reciprocal axes of the conventional cell.", "The remaining notes are on the crystal's structure and ground state.", "The ground state's two gaps alone don't show whether spin–orbit coupling has inverted the bands.", "Without spin–orbit coupling, a narrow gap in r²SCAN+rVV10 of a compound of Sb, Te, Hg or Tl can be too wide as well as too narrow.", "With spin–orbit coupling a gap in r²SCAN+rVV10 is usually too narrow, unless the bands are inverted, so it needn't be nearer the real one than the gap without."], "caution": "Some of these results are doubtful; see the notes after them.", "structure": {"cell": {"a": 5.943, "c": 21.795}, "sites": [["Cs", "3a", 0, 0, 0], ["Na", "6c", 0, 0, 0.4246], ["Au", "9d", 0.5, 0, 0.5], ["Sb", "6c", 0, 0, 0.2616]], "relaxed_in": "r²SCAN+rVV10", "starting_structure": "a calculated one, made by putting other elements into a structure from the Materials Project or the Crystallography Open Database and relaxing it with the learned potential PET-OMat"}, "values": {"electron_mass_mₑ": 0.19, "electron_masses_by_direction_mₑ": {"in the ab plane": 0.16, "along c": 0.29}, "electron_density_of_states_mass_mₑ": 0.57, "effective_density_of_conduction_states_at_300_K_per_cm3": 1.1e+19, "conduction_bottom_at": "zone-boundary point k = (0, 0.5, 1)", "distance_to_the_next_conduction_band_eV": 0.66, "hole_mass_mₑ": 0.22, "hole_masses_by_direction_mₑ": {"in the ab plane": 0.16, "along c": 0.82}, "hole_density_of_states_mass_mₑ": 0.49, "effective_density_of_valence_states_at_300_K_per_cm3": 8.7e+18, "valence_top_at": "zone-boundary point k = (0, 0, 1.5)", "distance_to_the_next_valence_band_eV": 0.0}, "ground_state": {"method": "r²SCAN+rVV10", "program": "dft", "energy_above_hull_meV_per_atom": 16, "magnetic_order": "none"}, "notes_on_the_results": {"notes": ["Two bands meet at the valence top, to within 5 meV.", "Spin–orbit coupling may invert these bands, which would make these masses false."], "on_the_method": {"known_error": "Spin–orbit coupling takes much of this crystal's gap, so these masses can be far off, which our tests don't cover."}}, "run_times": {"this_property": ["r²SCAN+rVV10 single point with band energies (8 atoms, 128 k-points, bands at 32 k-points): 7 s on 4 vCPUs (AMD EPYC).", "r²SCAN+rVV10 single point with band energies, 5 runs (8 atoms, 128 k-points): from 8 s (bands at 251 k-points) to 16 s (bands at 159 k-points) on 16 vCPUs, summing to 60 s.", "BoltzTraP2, band interpolation and Boltzmann transport (8 atoms, 3 bands, 664 irreducible k-points): 17 s on 4 vCPUs (AMD EPYC).", "Together these used 18 vCPU-minutes."]}}